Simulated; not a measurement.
{"formula": "Cs3Mn3V4O16", "space_group": "P-1", "property": "magnetic ground state among collinear orders", "method": {"name": "r²SCAN+U (U = 1.7 eV on Mn and 1 eV on V)", "program": "dft", "known_error": "On oxides and halides with a U in our tests, it told rightly whether a magnet has a net moment or is an antiferromagnet in 158 of 184, missed measured ordered moments by 0.3 μB on average, and gave an order to 10 of 11 that really have none. Its competing phases and elements may have used one too. Put on one zero, their energies agreed within 0.13 meV per atom in nine of ten, but about one magnetic run in fifty ended in another state."}, "notes": ["The moments are spins alone, and a site's is that within a sphere whose radius is about 0.4 of its atom's shortest bond.", "A label such as Mn1 counts that element's sites, in the structure's order.", "In our tests on oxides, the gap in r²SCAN with a U missed measured ones by 0.5 eV on average, and was about as often too wide as too narrow."], "caution": "Some of these results are doubtful; see the notes after them.", "structure": {"cell": {"a": 5.208, "b": 7.494, "c": 11.545, "alpha": 77.85, "beta": 89.85, "gamma": 82.47}, "sites": [["Cs", "1a", 0, 0, 0], ["Cs", "2i", 0.1223, 0.261, 0.4829], ["Mn", "1e", 0.5, 0.5, 0], ["Mn", "2i", 0.0095, 0.4399, 0.1314], ["V", "2i", 0.4708, 0.8669, 0.7676], ["V", "2i", 0.4747, 0.328, 0.7631], ["O", "2i", 0.1714, 0.4536, 0.746], ["O", "2i", 0.1958, 0.3876, 0.9922], ["O", "2i", 0.2132, 0.2359, 0.2332], ["O", "2i", 0.3041, 0.7292, 0.8705], ["O", "2i", 0.3408, 0.6049, 0.1304], ["O", "2i", 0.3453, 0.8942, 0.6347], ["O", "2i", 0.3839, 0.6389, 0.3634], ["O", "2i", 0.4533, 0.0858, 0.8115]], "relaxed_in": "r²SCAN+U (U = 1.7 eV on Mn and 1 eV on V)", "starting_structure": "a measured one from the Crystallography Open Database"}, "values": {"magnetic_order": "ferromagnetic", "kind_of_order_is_decided_in_this_method": false, "net_moment_μB_per_formula_unit": 12.0, "magnetisation_T": 0.32, "site_moments_μB": {"Mn1": 3.31, "Mn2": 3.36, "V1": 0.06, "V2": 0.05, "O2": -0.09, "O4": 0.05}, "list_of_orders": [{"order": "spins opposed in none of the Mn2–Mn2 pairs at 2.98 Å, all of the Mn1–Mn1 pairs at 7.49 Å and none of the Mn2–Mn2 pairs at 8.74 Å", "energy_meV_per_magnetic_atom": -0.1}, {"order": "spins opposed in none of the Mn2–Mn2 pairs at 2.98 Å, all of the Mn1–Mn1 pairs at 7.49 Å and all of the Mn2–Mn2 pairs at 8.74 Å", "energy_meV_per_magnetic_atom": -0.1}, {"order": "spins opposed in none of the Mn2–Mn2 pairs at 2.98 Å, none of the Mn1–Mn1 pairs at 7.49 Å and all of the Mn2–Mn2 pairs at 8.74 Å", "energy_meV_per_magnetic_atom": 0.0}, {"order": "parallel spins", "energy_meV_per_magnetic_atom": 0}, {"order": "spins opposed in all of the Mn2–Mn2 pairs at 2.98 Å, none of the Mn1–Mn1 pairs at 7.49 Å and none of the Mn2–Mn2 pairs at 8.74 Å", "energy_meV_per_magnetic_atom": 10.2}]}, "ground_state": {"method": "r²SCAN+U", "program": "dft", "energy_above_hull_meV_per_atom": 0}, "notes_on_the_results": {"notes": ["By their coarse meshes of k-points, the list's energies can be several meV off.", "The magnetic order is undecided, since the lowest states are too close to rank with confidence. One of them has opposed spins and no net moment, and the values are for another.", "No state is clearly lower than this one, of those found from 19 collinear starts. The list's distances and energies, per Mn, are from rougher runs with fewer k-points, on the structure relaxed from parallel spins. With the full k-points, and relaxed only where that promised a gain, the best other state lies 0.1 meV per Mn lower. That is so slight that parallel spins are shown by convention. The list leaves out further states, from +5.3 up.", "The electrons with a U may settle in several states, and this is the lowest that a search found in this cell."]}}